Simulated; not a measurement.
{"material": "amorphous Hf₂La₂O₇ on InGaP₂", "family": "amorphous insulators on silicon, germanium and other cubic channels", "design": {"channel": "InGaP2", "host": "La", "guest": "Hf", "share": 0.5, "nitrogen": 0}, "what": "one periodic stack of amorphous Hf₂La₂O₇ and InGaP₂(001), with two interfaces", "formula": "Ga24Hf22In24La22O89P40", "method": "A stack is periodic, with two abrupt interfaces on InGaP₂(001), and has no native oxide, interlayer, hydrogen or fixed charge. Both of the channel's faces end in Ga and In. The insulator has just enough extra anions to take the electrons of the faces' cut bonds. The channel is an unstrained, ordered cell of eight atoms, and not a random alloy. The insulator was melted and quenched between the faces by the learned potential PET-MAD, with every mass set to 25 u, under restraints that keep the channel whole, its back bonds free of anions, the anions apart and the film unpolarised. Then r²SCAN relaxed it for up to about eight steps at one k-point, with the channel's inner planes held, and lined up the two sides by the potentials at their atoms. The insulator's edges are medians over 6 cells of the glass alone, which PET-MAD quenched and r²SCAN relaxed. They are from PBE0 with 1/ε∞ of exact exchange, in one snapshot of PET-MAD's zero-point and 300 K vibrations. The channel's edges are HSE06's at r²SCAN's lattice, with the valence edge raised as spin–orbit coupling raises r²SCAN's. The code is our DFT code, but for the channel's lattice and spin–orbit shift and the glass's ε∞, which are VASP's.", "check_against_measurements": {"summary": "This method failed its check, against internal photoemission from one group on 12 channels and photoemission from seven groups on silicon. Between channels, a change in the insulator's conduction edge over the channel's valence edge was 0.68 eV off (root mean square), where 0.5 was allowed and predicting no change gives 0.70. A change of insulator was 0.69 eV off for electrons, against 0.64, and 0.87 for holes, against 0.92. Without silica, both were about twice as far off as predicting no change. Against internal photoemission, the conduction edges of insulators other than silica lay 0.5 eV too low on silicon, on average, and 0.5 eV too high on germanium. Barriers for holes were 0.7 eV too high on average, and Al₂O₃'s and HfO₂'s on silicon 0.9 to 2.3 eV too high. Nine of the alloy channels weren't compared, SiGe among them. The channel's gap, which the barrier for electrons subtracts, is unchecked, as are the density, the permittivity and the bonds.", "properties": {}}, "caveats": ["The potential feels no long-range field, and it sets where the ions near the interface end up, and so the interface's dipole. Melting eight pairs again in r²SCAN moved their mean barriers by up to 0.7 eV, and the standard errors leave that out.", "A stack has a gap if r²SCAN gives it over 0.3 eV at its one k-point. The others are averaged in, and the mean is unsound if they are the majority.", "By our own rule, a cell is partly crystallised if its cations' strongest Bragg peak is over half a perfect crystal's. Glassy ones have 0.15 to 0.4 of it, and some lie between.", "The hybrid's gaps of these glasses can miss those of real films by about 2 eV either way. Silica's is 9.9 eV against a measured 8.9 (Afanas'ev and Stesmans, 2000)."], "this_stack": {"electron_barrier_ev": 1.889, "hole_barrier_ev": 2.134, "r2scan_gap_at_one_k_point_ev": 2.215}, "mean_of_all_stacks": {"electron_barrier_ev": 1.782, "hole_barrier_ev": 2.241, "percent_with_a_gap": 100.0}, "partly_crystallised": false, "strongest_bragg_peak_of_the_cations": 0.292, "mean_atom_of_the_channel_faces": {"bonds_to_insulator_anions": 2.188, "bonds_to_insulator_cations": 0.062, "bonds_along_the_face": 0.0, "share_with_under_four_bonds": 0.0}, "largest_force_left_ev_angstrom": 0.075, "quench_ps": 13.8, "structure_from_learned_potential": {"lattice_angstrom": [[11.355, 0.0, 0.0], [0.0, 11.355, 0.0], [0.0, 0.0, 31.774]], "sites_fractional": [["Ga", 0.9998, 0.9886, 0.4343], ["In", 0.2753, 0.2758, 0.4503], ["Ga", 0.9925, 0.5127, 0.436], ["In", 0.233, 0.7164, 0.4575], ["Ga", 0.5125, 0.0164, 0.4579], ["In", 0.771, 0.2733, 0.4512], ["Ga", 0.5114, 0.4716, 0.4423], ["In", 0.7788, 0.7581, 0.4488], ["P", 0.1198, 0.3737, 0.4041], ["P", 0.3907, 0.1267, 0.4066], ["P", 0.1262, 0.8555, 0.4002], ["P", 0.3914, 0.6235, 0.4083], ["P", 0.6236, 0.3581, 0.3989], ["P", 0.8841, 0.1335, 0.4024], ["P", 0.6136, 0.8744, 0.4114], ["P", 0.8842, 0.6392, 0.3942], ["Ga", 0.0025, 0.2516, 0.3573], ["In", 0.253, 0.0004, 0.3597], ["Ga", 0.0059, 0.7554, 0.3534], ["In", 0.2541, 0.5043, 0.3587], ["Ga", 0.4971, 0.2436, 0.3567], ["In", 0.7451, 0.9987, 0.3604], ["Ga", 0.5004, 0.7528, 0.3609], ["In", 0.7491, 0.5002, 0.3565], ["P", 0.1144, 0.125, 0.3127], ["P", 0.3856, 0.375, 0.3127], ["P", 0.1144, 0.625, 0.3127], ["P", 0.3856, 0.875, 0.3127], ["P", 0.6144, 0.125, 0.3127], ["P", 0.8856, 0.375, 0.3127], ["P", 0.6144, 0.625, 0.3127], ["P", 0.8856, 0.875, 0.3127], ["Ga", 0.0, 0.0, 0.268], ["In", 0.25, 0.25, 0.268], ["Ga", 0.0, 0.5, 0.268], ["In", 0.25, 0.75, 0.268], ["Ga", 0.5, 0.0, 0.268], ["In", 0.75, 0.25, 0.268], ["Ga", 0.5, 0.5, 0.268], ["In", 0.75, 0.75, 0.268], ["P", 0.1144, 0.375, 0.2233], ["P", 0.3856, 0.125, 0.2233], ["P", 0.1144, 0.875, 0.2233], ["P", 0.3856, 0.625, 0.2233], ["P", 0.6144, 0.375, 0.2233], ["P", 0.8856, 0.125, 0.2233], ["P", 0.6144, 0.875, 0.2233], ["P", 0.8856, 0.625, 0.2233], ["Ga", 0.0, 0.25, 0.1787], ["In", 0.25, 0.0, 0.1787], ["Ga", 0.0, 0.75, 0.1787], ["In", 0.25, 0.5, 0.1787], ["Ga", 0.5, 0.25, 0.1787], ["In", 0.75, 0.0, 0.1787], ["Ga", 0.5, 0.75, 0.1787], ["In", 0.75, 0.5, 0.1787], ["P", 0.1144, 0.125, 0.134], ["P", 0.3856, 0.375, 0.134], ["P", 0.1144, 0.625, 0.134], ["P", 0.3856, 0.875, 0.134], ["P", 0.6144, 0.125, 0.134], ["P", 0.8856, 0.375, 0.134], ["P", 0.6144, 0.625, 0.134], ["P", 0.8856, 0.875, 0.134], ["Ga", 0.0014, 0.9976, 0.0897], ["In", 0.2554, 0.2456, 0.0895], ["Ga", 0.0053, 0.499, 0.09], ["In", 0.2507, 0.7496, 0.0876], ["Ga", 0.5053, 0.9939, 0.0897], ["In", 0.7543, 0.2432, 0.089], ["Ga", 0.5096, 0.4932, 0.089], ["In", 0.7561, 0.7427, 0.088], ["P", 0.1194, 0.376, 0.0455], ["P", 0.3932, 0.1153, 0.0449], ["P", 0.1111, 0.8754, 0.0422], ["P", 0.3946, 0.6195, 0.0456], ["P", 0.6298, 0.3677, 0.0413], ["P", 0.8884, 0.118, 0.0429], ["P", 0.6234, 0.874, 0.0422], ["P", 0.8941, 0.6148, 0.043], ["Ga", 0.0042, 0.2513, 0.0021], ["In", 0.2263, 0.0295, 0.0028], ["Ga", 0.9919, 0.7502, 0.9977], ["In", 0.2838, 0.4684, 0.0043], ["Ga", 0.5077, 0.2402, 0.0016], ["In", 0.7809, 0.9706, 0.9966], ["Ga", 0.5348, 0.7181, 0.004], ["In", 0.7836, 0.4739, 0.9949], ["O", 0.0223, 0.9544, 0.8945], ["O", 0.7783, 0.5027, 0.9288], ["Hf", 0.6435, 0.6328, 0.9224], ["O", 0.5192, 0.4354, 0.6606], ["Hf", 0.4387, 0.8738, 0.557], ["Hf", 0.7799, 0.1123, 0.7079], ["O", 0.934, 0.3497, 0.7768], ["O", 0.2767, 0.26, 0.877], ["O", 0.3879, 0.6154, 0.7753], ["O", 0.861, 0.9093, 0.5732], ["La", 0.6917, 0.3431, 0.6405], ["La", 0.7154, 0.3286, 0.8099], ["O", 0.2873, 0.6037, 0.5148], ["Hf", 0.1681, 0.3831, 0.8443], ["La", 0.3769, 0.859, 0.9064], ["O", 0.3042, 0.4954, 0.8607], ["Hf", 0.0108, 0.1955, 0.7908], ["La", 0.1428, 0.1172, 0.9038], ["O", 0.9398, 0.7891, 0.85], ["Hf", 0.6204, 0.8616, 0.8386], ["O", 0.3414, 0.7809, 0.596], ["La", 0.0868, 0.2528, 0.5647], ["La", 0.0018, 0.8477, 0.5243], ["O", 0.0609, 0.4568, 0.6892], ["La", 0.7598, 0.6677, 0.7153], ["La", 0.4317, 0.3566, 0.9094], ["O", 0.4686, 0.0569, 0.6503], ["O", 0.4097, 0.9411, 0.4964], ["O", 0.6158, 0.2282, 0.5879], ["Hf", 0.8043, 0.4802, 0.52], ["Hf", 0.2298, 0.0166, 0.5143], ["O", 0.0807, 0.6729, 0.9589], ["O", 0.5914, 0.9238, 0.5833], ["O", 0.6153, 0.9893, 0.7133], ["O", 0.5977, 0.5257, 0.489], ["O", 0.5952, 0.1118, 0.4939], ["O", 0.7464, 0.5331, 0.577], ["La", 0.4591, 0.2566, 0.5425], ["Hf", 0.269, 0.7829, 0.6551], ["O", 0.4905, 0.7419, 0.8498], ["O", 0.8605, 0.4407, 0.4578], ["O", 0.2549, 0.9761, 0.8533], ["Hf", 0.2931, 0.0978, 0.6279], ["O", 0.2616, 0.1992, 0.5099], ["La", 0.973, 0.022, 0.6263], ["O", 0.2803, 0.9969, 0.9429], ["O", 0.104, 0.0138, 0.5579], ["O", 0.095, 0.8019, 0.7849], ["O", 0.1121, 0.1571, 0.9752], ["O", 0.5078, 0.7457, 0.9471], ["O", 0.1908, 0.2609, 0.7985], ["O", 0.0412, 0.0234, 0.8086], ["O", 0.9171, 0.3388, 0.9635], ["O", 0.3196, 0.2507, 0.5941], ["O", 0.0396, 0.68, 0.5675], ["La", 0.1781, 0.5981, 0.7367], ["La", 0.947, 0.5949, 0.8173], ["Hf", 0.4558, 0.563, 0.526], ["O", 0.6946, 0.7727, 0.6464], ["La", 0.4051, 0.1021, 0.8225], ["O", 0.6251, 0.2223, 0.7043], ["La", 0.7367, 0.1053, 0.5536], ["O", 0.7649, 0.9717, 0.8517], ["Hf", 0.9029, 0.4182, 0.7192], ["O", 0.7781, 0.2453, 0.8841], ["O", 0.4352, 0.2425, 0.7594], ["O", 0.2884, 0.4141, 0.7225], ["O", 0.4048, 0.3941, 0.4793], ["O", 0.5539, 0.2162, 0.8557], ["O", 0.3899, 0.3342, 0.9802], ["Hf", 0.4425, 0.576, 0.834], ["O", 0.8113, 0.671, 0.5065], ["O", 0.3256, 0.6083, 0.6613], ["La", 0.0035, 0.5713, 0.6338], ["O", 0.3318, 0.2089, 0.6803], ["O", 0.9371, 0.5958, 0.7449], ["O", 0.5342, 0.5306, 0.8922], ["O", 0.7522, 0.3067, 0.515], ["O", 0.9759, 0.4477, 0.535], ["Hf", 0.26, 0.2476, 0.7388], ["O", 0.3465, 0.0242, 0.5706], ["La", 0.5052, 0.4522, 0.7371], ["O", 0.33, 0.0512, 0.7448], ["La", 0.4659, 0.8013, 0.7444], ["O", 0.0223, 0.2697, 0.8572], ["O", 0.2066, 0.9555, 0.656], ["O", 0.7194, 0.7639, 0.8898], ["La", 0.5146, 0.6339, 0.6374], ["O", 0.5189, 0.9484, 0.7972], ["O", 0.5668, 0.1948, 0.9481], ["Hf", 0.1628, 0.6024, 0.9129], ["O", 0.8895, 0.9006, 0.4658], ["O", 0.7081, 0.7882, 0.7868], ["O", 0.0819, 0.6043, 0.4738], ["O", 0.536, 0.9823, 0.8817], ["O", 0.2745, 0.7928, 0.7207], ["O", 0.1245, 0.1648, 0.627], ["La", 0.8669, 0.9241, 0.7858], ["O", 0.1261, 0.5094, 0.802], ["Hf", 0.6071, 0.9342, 0.6498], ["La", 0.3064, 0.4051, 0.6421], ["O", 0.2031, 0.7425, 0.8773], ["O", 0.8257, 0.5156, 0.6681], ["O", 0.8239, 0.4597, 0.8474], ["O", 0.9099, 0.1732, 0.5832], ["O", 0.6522, 0.6146, 0.9857], ["O", 0.9083, 0.9786, 0.7118], ["O", 0.0518, 0.4846, 0.8864], ["O", 0.8553, 0.2621, 0.6882], ["O", 0.5664, 0.6398, 0.7117], ["Hf", 0.8858, 0.3766, 0.899], ["O", 0.5288, 0.7123, 0.5478], ["O", 0.2027, 0.8386, 0.5055], ["O", 0.5474, 0.4556, 0.81], ["O", 0.8331, 0.1338, 0.7726], ["O", 0.764, 0.0145, 0.9335], ["O", 0.7518, 0.049, 0.6468], ["Hf", 0.1194, 0.5578, 0.537], ["O", 0.4515, 0.4653, 0.5748], ["O", 0.286, 0.5198, 0.9425], ["O", 0.4634, 0.8236, 0.6677], ["O", 0.0972, 0.1642, 0.7355], ["O", 0.104, 0.7185, 0.6654], ["O", 0.1032, 0.0498, 0.4724], ["Hf", 0.1096, 0.8692, 0.8436], ["La", 0.1438, 0.9535, 0.7327], ["Hf", 0.6496, 0.1212, 0.8994], ["O", 0.1557, 0.4587, 0.589], ["Hf", 0.8592, 0.8845, 0.9004], ["O", 0.8833, 0.8353, 0.9653], ["La", 0.734, 0.7442, 0.5713], ["Hf", 0.4816, 0.1197, 0.7105], ["O", 0.731, 0.4534, 0.7439]]}, "structure_after_r2scan": {"lattice_angstrom": [[11.355, 0.0, 0.0], [0.0, 11.355, 0.0], [0.0, 0.0, 31.774]], "sites_fractional": [["Ga", 0.9881, 0.9849, 0.4341], ["In", 0.2717, 0.29, 0.4477], ["Ga", 0.9782, 0.5136, 0.4377], ["In", 0.2245, 0.7213, 0.46], ["Ga", 0.5152, 0.0308, 0.453], ["In", 0.746, 0.2593, 0.4548], ["Ga", 0.511, 0.4764, 0.4418], ["In", 0.7736, 0.7632, 0.4482], ["P", 0.111, 0.3796, 0.4037], ["P", 0.3863, 0.1362, 0.4049], ["P", 0.1219, 0.8567, 0.4012], ["P", 0.3879, 0.6287, 0.4094], ["P", 0.6208, 0.3597, 0.3986], ["P", 0.8801, 0.1368, 0.4036], ["P", 0.6097, 0.8769, 0.4097], ["P", 0.8786, 0.6418, 0.394], ["Ga", 0.0, 0.2502, 0.3576], ["In", 0.2519, 0.0001, 0.3601], ["Ga", 0.0049, 0.7536, 0.3537], ["In", 0.2535, 0.5055, 0.3595], ["Ga", 0.4969, 0.2466, 0.3557], ["In", 0.7461, 0.9997, 0.3605], ["Ga", 0.4997, 0.7526, 0.3606], ["In", 0.7483, 0.499, 0.3567], ["P", 0.1144, 0.125, 0.3127], ["P", 0.3856, 0.375, 0.3127], ["P", 0.1144, 0.625, 0.3127], ["P", 0.3856, 0.875, 0.3127], ["P", 0.6144, 0.125, 0.3127], ["P", 0.8856, 0.375, 0.3127], ["P", 0.6144, 0.625, 0.3127], ["P", 0.8856, 0.875, 0.3127], ["Ga", 0.0, 0.0, 0.268], ["In", 0.25, 0.25, 0.268], ["Ga", 0.0, 0.5, 0.268], ["In", 0.25, 0.75, 0.268], ["Ga", 0.5, 0.0, 0.268], ["In", 0.75, 0.25, 0.268], ["Ga", 0.5, 0.5, 0.268], ["In", 0.75, 0.75, 0.268], ["P", 0.1144, 0.375, 0.2233], ["P", 0.3856, 0.125, 0.2233], ["P", 0.1144, 0.875, 0.2233], ["P", 0.3856, 0.625, 0.2233], ["P", 0.6144, 0.375, 0.2233], ["P", 0.8856, 0.125, 0.2233], ["P", 0.6144, 0.875, 0.2233], ["P", 0.8856, 0.625, 0.2233], ["Ga", 0.0, 0.25, 0.1787], ["In", 0.25, 0.0, 0.1787], ["Ga", 0.0, 0.75, 0.1787], ["In", 0.25, 0.5, 0.1787], ["Ga", 0.5, 0.25, 0.1787], ["In", 0.75, 0.0, 0.1787], ["Ga", 0.5, 0.75, 0.1787], ["In", 0.75, 0.5, 0.1787], ["P", 0.1144, 0.125, 0.134], ["P", 0.3856, 0.375, 0.134], ["P", 0.1144, 0.625, 0.134], ["P", 0.3856, 0.875, 0.134], ["P", 0.6144, 0.125, 0.134], ["P", 0.8856, 0.375, 0.134], ["P", 0.6144, 0.625, 0.134], ["P", 0.8856, 0.875, 0.134], ["Ga", 0.9992, 0.9999, 0.0892], ["In", 0.2514, 0.2492, 0.0889], ["Ga", 0.0014, 0.5021, 0.0898], ["In", 0.2465, 0.7535, 0.0876], ["Ga", 0.5006, 0.9976, 0.0896], ["In", 0.75, 0.2473, 0.0888], ["Ga", 0.506, 0.4951, 0.0888], ["In", 0.7521, 0.7459, 0.0877], ["P", 0.1118, 0.3778, 0.0452], ["P", 0.3864, 0.1177, 0.0443], ["P", 0.1078, 0.8794, 0.0414], ["P", 0.3869, 0.6205, 0.0464], ["P", 0.6218, 0.37, 0.0413], ["P", 0.8832, 0.1208, 0.0433], ["P", 0.6158, 0.8769, 0.0431], ["P", 0.8887, 0.6179, 0.0429], ["Ga", 0.9918, 0.2578, 0.001], ["In", 0.2156, 0.04, 0.0009], ["Ga", 0.9835, 0.756, 0.9976], ["In", 0.2735, 0.4738, 0.0036], ["Ga", 0.4968, 0.2453, 0.0002], ["In", 0.7708, 0.9756, 0.9978], ["Ga", 0.5236, 0.7231, 0.005], ["In", 0.7706, 0.4818, 0.9949], ["O", 0.0031, 0.9579, 0.8948], ["O", 0.7536, 0.5049, 0.9293], ["Hf", 0.6181, 0.634, 0.9226], ["O", 0.4836, 0.4389, 0.6608], ["Hf", 0.4013, 0.8689, 0.5519], ["Hf", 0.7352, 0.1121, 0.7097], ["O", 0.8952, 0.3524, 0.7762], ["O", 0.2474, 0.2705, 0.8738], ["O", 0.3675, 0.627, 0.7774], ["O", 0.8441, 0.9203, 0.5728], ["La", 0.6538, 0.3398, 0.643], ["La", 0.6838, 0.3305, 0.8108], ["O", 0.2697, 0.6008, 0.5142], ["Hf", 0.134, 0.396, 0.8438], ["La", 0.3576, 0.8634, 0.9068], ["O", 0.2693, 0.5092, 0.8607], ["Hf", 0.9793, 0.2026, 0.7911], ["La", 0.1214, 0.1235, 0.9011], ["O", 0.9232, 0.7875, 0.8534], ["Hf", 0.6048, 0.8564, 0.8398], ["O", 0.3111, 0.7886, 0.5955], ["La", 0.0593, 0.2599, 0.5645], ["La", 1.0, 0.8722, 0.5294], ["O", 0.0183, 0.4564, 0.6875], ["La", 0.7288, 0.6802, 0.7137], ["La", 0.4088, 0.3532, 0.9069], ["O", 0.429, 0.0624, 0.6482], ["O", 0.4119, 0.9898, 0.496], ["O", 0.5858, 0.2281, 0.5877], ["Hf", 0.7805, 0.4864, 0.5184], ["Hf", 0.2266, 0.0371, 0.5124], ["O", 0.0688, 0.6818, 0.9577], ["O", 0.5585, 0.9233, 0.5806], ["O", 0.5781, 0.9918, 0.7112], ["O", 0.5925, 0.5241, 0.4905], ["O", 0.6269, 0.1193, 0.4809], ["O", 0.7426, 0.5496, 0.5772], ["La", 0.4308, 0.257, 0.5454], ["Hf", 0.2266, 0.7792, 0.6523], ["O", 0.4777, 0.7381, 0.8545], ["O", 0.8484, 0.4377, 0.4588], ["O", 0.2327, 0.9819, 0.8517], ["Hf", 0.253, 0.0953, 0.625], ["O", 0.2395, 0.2161, 0.5068], ["La", 0.9374, 0.0388, 0.6328], ["O", 0.2659, 0.0101, 0.9406], ["O", 0.1034, 0.0369, 0.5594], ["O", 0.0571, 0.8173, 0.7837], ["O", 0.0992, 0.1649, 0.9737], ["O", 0.4869, 0.7484, 0.9488], ["O", 0.1493, 0.2801, 0.7961], ["O", 0.0137, 0.035, 0.8112], ["O", 0.8996, 0.3444, 0.9639], ["O", 0.2833, 0.2517, 0.5934], ["O", 0.025, 0.6914, 0.5656], ["La", 0.1261, 0.6039, 0.7338], ["La", 0.9014, 0.6042, 0.817], ["Hf", 0.4375, 0.5565, 0.5235], ["O", 0.6628, 0.7804, 0.6439], ["La", 0.3879, 0.0944, 0.8204], ["O", 0.5831, 0.2245, 0.707], ["La", 0.7161, 0.1088, 0.5542], ["O", 0.7453, 0.9714, 0.8538], ["Hf", 0.8621, 0.4221, 0.7188], ["O", 0.7554, 0.2457, 0.8843], ["O", 0.3833, 0.2379, 0.7583], ["O", 0.2516, 0.4289, 0.7208], ["O", 0.4001, 0.4003, 0.4787], ["O", 0.5308, 0.2123, 0.8552], ["O", 0.3798, 0.3404, 0.9797], ["Hf", 0.4146, 0.58, 0.8353], ["O", 0.7888, 0.6754, 0.505], ["O", 0.2939, 0.6118, 0.6575], ["La", 0.9579, 0.5624, 0.6279], ["O", 0.2842, 0.2014, 0.6815], ["O", 0.9027, 0.6004, 0.7433], ["O", 0.509, 0.5275, 0.8935], ["O", 0.7353, 0.3116, 0.5178], ["O", 0.9552, 0.4573, 0.5361], ["Hf", 0.2192, 0.2682, 0.7374], ["O", 0.3297, 0.0293, 0.5697], ["La", 0.4746, 0.4648, 0.7376], ["O", 0.323, 0.0156, 0.7447], ["La", 0.4274, 0.8116, 0.7423], ["O", 0.9925, 0.2775, 0.8576], ["O", 0.1642, 0.9554, 0.6542], ["O", 0.7045, 0.7611, 0.8918], ["La", 0.484, 0.6424, 0.6363], ["O", 0.505, 0.9396, 0.798], ["O", 0.5504, 0.1972, 0.9468], ["Hf", 0.1434, 0.606, 0.911], ["O", 0.8853, 0.8986, 0.4681], ["O", 0.7023, 0.78, 0.7903], ["O", 0.0687, 0.6101, 0.4737], ["O", 0.5175, 0.9794, 0.8818], ["O", 0.2313, 0.7876, 0.7172], ["O", 0.0891, 0.1765, 0.6293], ["La", 0.8465, 0.9301, 0.7858], ["O", 0.0854, 0.5226, 0.8022], ["Hf", 0.5695, 0.9393, 0.6461], ["La", 0.2739, 0.4095, 0.6415], ["O", 0.1859, 0.75, 0.8767], ["O", 0.7832, 0.5154, 0.6683], ["O", 0.7916, 0.4622, 0.8487], ["O", 0.8812, 0.1809, 0.5841], ["O", 0.64, 0.6218, 0.9861], ["O", 0.8692, 0.9824, 0.7106], ["O", 0.023, 0.4915, 0.8876], ["O", 0.8129, 0.2629, 0.6896], ["O", 0.5368, 0.648, 0.7107], ["Hf", 0.8617, 0.3795, 0.8989], ["O", 0.4991, 0.712, 0.5451], ["O", 0.2345, 0.8491, 0.5108], ["O", 0.5066, 0.449, 0.8116], ["O", 0.7966, 0.1354, 0.7728], ["O", 0.7441, 0.016, 0.9351], ["O", 0.7139, 0.0582, 0.646], ["Hf", 0.0988, 0.5638, 0.5367], ["O", 0.4301, 0.4621, 0.5729], ["O", 0.2624, 0.5207, 0.942], ["O", 0.4289, 0.829, 0.6662], ["O", 0.0655, 0.1666, 0.736], ["O", 0.0638, 0.7093, 0.66], ["O", 0.0885, 0.0342, 0.4754], ["Hf", 0.0865, 0.8728, 0.8442], ["La", 0.1229, 0.9603, 0.7327], ["Hf", 0.6318, 0.1194, 0.8988], ["O", 0.1302, 0.4632, 0.5892], ["Hf", 0.8408, 0.885, 0.902], ["O", 0.8717, 0.8412, 0.967], ["La", 0.7099, 0.7553, 0.5679], ["Hf", 0.4384, 0.1192, 0.7087], ["O", 0.6933, 0.4589, 0.7458]]}, "definitions": "The barrier for holes is the channel's valence edge less the insulator's, and that for electrons is the insulator's conduction edge less the channel's. By our own rule, the glass's valence edge passes over one filled level for every 20 anions, which in oxides usually puts it 0.2 to 0.7 eV under the highest, and with nitrogen can put it further. Its conduction edge passes over up to as many empty levels that are spread over fewer than ten atoms.", "run_times": ["r²SCAN and HSE06 on the channel's crystal in our DFT code (8 atoms): 85 s on 16 vCPUs (Intel Xeon).", "melt, quench and vibrations of the glass with PET-MAD, 6 runs (99 atoms): 818 to 2,254 s each on 4 vCPUs (AMD EPYC, Intel Xeon).", "r²SCAN relaxation of the glass in our DFT code, 6 runs (99 atoms): 129 to 934 s each on 16 vCPUs (AMD EPYC, Intel Xeon).", "levels of the glass in our DFT code, once with HSE06 and twice with dielectric-dependent PBE0, 6 runs (99 atoms): 466 to 1,230 s each on 16 vCPUs (AMD EPYC, Intel Xeon).", "melt and quench of the insulator on the channel with PET-MAD, 10 runs (221 atoms): 504 to 1,746 s each on 16 vCPUs (AMD EPYC, Intel Xeon).", "r²SCAN relaxation of the stack in our DFT code, 10 runs (221 atoms): 222 to 866 s each on 16 vCPUs (AMD EPYC, Intel Xeon)."]}